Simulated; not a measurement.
{"formula": "C17H12ClNO", "space_group": "P-1", "property": "Bader charges", "method": {"name": "r²SCAN+rVV10, with Bader's analysis of the density", "program": "our DFT code", "known_error": "In our tests on over 100 crystals, our DFT code's and VASP's mean charges of an element differed by 0.01 e in the median, and by about 0.3 e at most, in perchlorates, where our DFT code's match a calculation with all the electrons."}, "notes": ["Sites are numbered by element in the order of the structure's list, and are given only where an element's atoms differ by 0.05 e or more.", "A Bader charge is not an oxidation state: in a salt it's usually smaller, and in an alloy it also counts how the atoms share the space.", "Our own script averages the atoms' charges, and gives any maximum of the density on a bond between two like atoms of a non-metal or metalloid to those atoms.", "The remaining notes are on the crystal's structure and ground state.", "In a crystal of molecules, the gap in r²SCAN+rVV10 was typically 35 to 45% narrower than by G₀W₀ in our tests."], "structure": {"cell": {"a": 5.042, "b": 10.343, "c": 13.203, "alpha": 72.76, "beta": 80.87, "gamma": 82}, "sites": [["C", "2i", 0.049, 0.1365, 0.1611], ["C", "2i", 0.0516, 0.0629, 0.6873], ["C", "2i", 0.0833, 0.9833, 0.7944], ["C", "2i", 0.1111, 0.983, 0.3706], ["C", "2i", 0.1541, 0.2717, 0.5345], ["C", "2i", 0.1857, 0.5023, 0.3294], ["C", "2i", 0.1933, 0.1815, 0.6432], ["C", "2i", 0.2047, 0.1779, 0.2198], ["C", "2i", 0.2108, 0.5806, 0.2236], ["C", "2i", 0.2352, 0.1003, 0.3253], ["C", "2i", 0.2501, 0.0245, 0.8534], ["C", "2i", 0.361, 0.2152, 0.7026], ["C", "2i", 0.3485, 0.537, 0.8082], ["C", "2i", 0.3739, 0.6147, 0.7023], ["C", "2i", 0.3883, 0.1371, 0.8082], ["C", "2i", 0.3939, 0.4042, 0.3672], ["C", "2i", 0.4428, 0.5603, 0.1558], ["H", "2i", 0.0232, 0.1955, 0.0797], ["H", "2i", 0.0047, 0.5169, 0.3822], ["H", "2i", 0.0505, 0.6575, 0.1943], ["H", "2i", 0.1372, 0.9245, 0.4517], ["H", "2i", 0.1689, 0.5524, 0.8619], ["H", "2i", 0.2122, 0.6906, 0.673], ["H", "2i", 0.2709, 0.9634, 0.9348], ["H", "2i", 0.304, 0.2705, 0.186], ["H", "2i", 0.3598, 0.1332, 0.371], ["H", "2i", 0.4698, 0.3048, 0.6688], ["H", "2i", 0.4378, 0.7103, 0.4978], ["H", "2i", 0.5196, 0.1664, 0.8532], ["O", "2i", 0.0686, 0.7008, 0.4983], ["N", "2i", 0.3809, 0.3224, 0.4738], ["Cl", "2i", 0.4729, 0.6601, 0.0237]], "relaxed_in": "r²SCAN+rVV10", "starting_structure": "a measured one from the Crystallography Open Database"}, "values": {"mean_charges_e": {"C": 0.09, "H": 0.11, "O": -1.25, "N": -1.34, "Cl": -0.27}, "charges_of_unlike_sites_e": {"C1": -0.04, "C2": -0.01, "C3": -0.01, "C4": -0.04, "C5": 1.49, "C6": 0.01, "C7": -0.04, "C8": -0.04, "C9": 0.01, "C10": -0.03, "C11": -0.04, "C12": -0.04, "C13": 0.01, "C14": -0.01, "C15": -0.02, "C16": 0.38, "C17": 0.02, "H1": 0.06, "H2": 0.09, "H3": 0.08, "H4": 0.07, "H5": 0.08, "H6": 0.1, "H7": 0.05, "H8": 0.06, "H9": 0.05, "H10": 0.07, "H11": 0.5, "H12": 0.06}, "mean_basin_volumes_Å3": {"C": 10.4, "H": 6.2, "O": 16.2, "N": 14.2, "Cl": 30.4}}, "ground_state": {"method": "r²SCAN+rVV10", "program": "our DFT code", "energy_above_hull_meV_per_atom": 216, "magnetic_order": "none"}, "notes_on_the_results": {"notes": ["The basins leave out 3% of the cell, where the density is under 0.001 electrons per bohr³."]}, "run_times": {"this_property": ["Our DFT code, r²SCAN+rVV10 single point with Bader charges (64 atoms, 72 k-points): 37 s on 16 vCPUs (Intel Xeon)."]}}